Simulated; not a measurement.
{"formula": "SrPtSb", "space_group": "P6_3/mmc", "property": "Mössbauer parameters", "of": {"nucleus": "121Sb"}, "method": {"name": "r²SCAN+rVV10", "program": "dft", "known_error": "In our tests its isomer shifts missed 16 measured ones by 0.5 mm/s on average, and its quadrupole couplings missed 83 measured ones of various elements, three of them Sb's, by 10% in the median."}, "notes": ["The parameters are for atoms at rest. Velocities are for the γ ray of 37.13 keV. The coupling is eQVzz, for the ground level's tabulated quadrupole moment Q of −543 mb (Stone, IAEA, INDC(NDS)-0833, 2021).", "The isomer shift is against InSb, from the density at the nucleus by a straight line that is fitted to the measured shifts of 16 sites. In our tests that line put InSb itself at +0.47 mm/s, and not at zero. How well it ranks similar crystals hasn't been tested.", "Spin–orbit coupling is left out, which can move the gradients at and beside Pt and Sb. In our tests it moved some heavy elements' by next to nothing, and Bi's in Bi₂Se₃ by over half."], "structure": {"cell": {"a": 4.506, "c": 18.171}, "sites": [["Sr", "2a", 0, 0, 0], ["Sr", "2b", 0, 0, 0.25], ["Pt", "4f", "1/3", "2/3", 0.1234], ["Sb", "4f", "1/3", "2/3", 0.6265]], "relaxed_in": "r²SCAN+rVV10", "starting_structure": "a calculated one from the Alexandria database"}, "values": {"sites": {"Sb": {"isomer_shift_mm_per_s": 1.7, "quadrupole_coupling_mm_per_s": 3.14, "Vzz_1e21_V_per_m2": -7.16, "asymmetry": 0, "Vzz_axis": "along c"}}}, "ground_state": {"method": "r²SCAN+rVV10", "program": "dft", "energy_above_hull_meV_per_atom": 10, "magnetic_order": "none"}, "notes_on_the_results": {"notes": ["By Löwdin's projections, Sb's valence shell holds 1.48 s and 3.66 p electrons, of which the p orbital along the axis of Vzz holds 1.33 electrons, and the two across it 1.16 each on average. These counts move charge from anions to cations, so they compare only between sites with like neighbours, and to about 0.03 electron. In our tests an imbalance of under 0.2 electron followed the gradient poorly. In a few test crystals an s electron was worth about −19 mm/s of shift, and a p electron +1.", "The remaining notes are on the crystal's structure and ground state.", "The crystal lies 10 meV per atom above another structure of this formula, one from Alexandria in space group I4_1md."]}, "run_times": {"this_property": ["r²SCAN+rVV10 single point with electric field gradients (12 atoms, 784 k-points): 9 s on 16 vCPUs (AMD EPYC).", "r²SCAN+rVV10 single point with electric field gradients (12 atoms, 363 k-points): 62 s on 4 vCPUs (Intel Xeon).", "r²SCAN+rVV10 single point (12 atoms, 363 k-points): 55 s on 4 vCPUs (Intel Xeon).", "Together these used 10 vCPU-minutes."]}}